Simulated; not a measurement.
{"formula": "MnVBr4", "space_group": "P2/m", "property": "electric field gradients and quadrupole couplings", "method": {"name": "r²SCAN+U+rVV10 (U = 1.7 eV on Mn and 1 eV on V)", "program": "dft", "known_error": "In our tests on 74 crystals, none a known magnet or with a U, 83 quadrupole couplings lay typically 10% from the measured ones, but small ones can be far off, and in four salts with nearly degenerate d orbitals Fe's Mössbauer splittings were mostly 1.6 to 3 times too large."}, "notes": ["The gradients are for atoms at rest. Vzz is the tensor's principal value of largest size. A coupling is the size of eQVzz/h, for the isotope's tabulated quadrupole moment Q (Stone, IAEA, INDC(NDS)-0833, 2021). A site's number counts its element's sites in the structure's order.", "The remaining notes are on the crystal's structure and ground state.", "In our tests on five chlorides and bromides, the gap in r²SCAN with a U was up to 1.5 eV too narrow.", "r²SCAN+U+rVV10 can choose the wrong magnetic order, or give one to a crystal that really has none."], "caution": "Some of these results are doubtful; see the notes after them.", "values": {"sites": {"Mn": {"Vzz_1e21_V_per_m2": 0.27, "asymmetry": 0.89, "isotope": "55Mn", "quadrupole_coupling_size_MHz": 2.12, "highest_NQR_line_MHz": 0.571}, "V": {"Vzz_1e21_V_per_m2": 0.12, "asymmetry": 0.6, "isotope": "51V", "quadrupole_coupling_size_MHz": 0.151, "highest_NQR_line_MHz": 0.031}, "Br1": {"Vzz_1e21_V_per_m2": -3.66, "asymmetry": 0.71, "isotope": "79Br", "quadrupole_coupling_size_MHz": 27.4, "highest_NQR_line_MHz": 14.8}, "Br2": {"Vzz_1e21_V_per_m2": -2.64, "asymmetry": 0.82, "isotope": "79Br", "quadrupole_coupling_size_MHz": 19.7, "highest_NQR_line_MHz": 10.9}}}, "structure": {"cell": {"a": 6.608, "b": 3.819, "c": 6.23, "beta": 89.99}, "sites": [["Mn", "1a", 0, 0, 0], ["V", "1e", 0.5, 0.5, 0], ["Br", "2m", 0.3375, 0, 0.2406], ["Br", "2n", 0.1707, 0.5, 0.7563]], "relaxed_in": "r²SCAN+U+rVV10 (U = 1.7 eV on Mn and 1 eV on V)", "starting_structure": "a guess, made by putting other elements into another crystal's structure, and relaxing or resizing it with learned potentials"}, "ground_state": {"method": "r²SCAN+U+rVV10", "program": "dft", "energy_above_hull_meV_per_atom": 0, "magnetic_order": "antiferromagnetic"}, "notes_on_the_results": {"notes": ["By Löwdin's projections, Br1's p orbital along the axis of Vzz holds 1.86 electrons, and the two across it 1.82 each on average; Br2's p orbital along the axis of Vzz holds 1.87 electrons, and the two across it 1.84 each on average. These counts move charge from anions to cations, so they compare only between sites with like neighbours, and to about 0.03 electron. In our tests an imbalance of under 0.2 electron followed the gradient poorly.", "The gradients are those of the magnetic state, whose order, uneven filling of the orbitals or slight distortion can give a site a gradient or an asymmetry that the structure's symmetry forbids. Where it makes a site's atoms differ, the largest is given. Vzz runs from −3.66 to −3.54 at Br1 and from −2.64 to −2.51 at Br2. An NQR line leaves out the hyperfine field of that order, which would split it.", "Where the asymmetry is near 1, Vzz's sign and axis say little.", "The remaining notes are on the crystal's structure and ground state.", "In its magnetic order, a distortion shifts atoms by up to 0.02 Å, which is averaged out in the structure that is given."]}, "run_times": {"this_property": ["r²SCAN+U+rVV10 single point with electric field gradients (24 atoms, 72 k-points, spin-polarised): 70 s on 16 vCPUs (Intel Xeon).", "r²SCAN+U+rVV10 single point (24 atoms, 72 k-points, spin-polarised): 1.8 min on 16 vCPUs (Intel Xeon).", "Together these used 48 vCPU-minutes."]}}